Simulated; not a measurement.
{"formula": "MgZrRhAl", "space_group": "F-43m", "property": "piezoelectric response", "method": {"name": "r²SCAN, from the Berry phases and stresses of strained cells, the Born charges and the vibrations at Γ, at 0 K", "program": "dft", "known_error": "In our tests of r²SCAN on three crystals like wurtzite, d₃₃ was 2 to 20% from the measured one, and a soft crystal's coefficients, or those whose electrons' and atoms' parts largely cancel, can be much further off."}, "notes": ["The coefficients are the independent ones of one domain, in Voigt's notation, with x along a and y in the plane of a and b. e is for a held strain, and d for a free crystal. Both change sign in the inverted crystal.", "The remaining notes are on the crystal's structure and ground state.", "In an intermetallic compound, boride, carbide or silicide of a transition metal, the gap in r²SCAN can be too wide as well as too narrow."], "structure": {"cell": {"a": 6.43}, "sites": [["Mg", "4a", 0, 0, 0], ["Zr", "4c", 0.25, 0.25, 0.25], ["Rh", "4b", 0.5, 0.5, 0.5], ["Al", "4d", 0.75, 0.75, 0.75]], "relaxed_in": "r²SCAN", "starting_structure": "a calculated one from the Open Quantum Materials Database"}, "values": {"largest_longitudinal_e_C_per_m2": 1.23, "largest_longitudinal_d_pC_per_N": 6.7, "largest_shear_d_pC_per_N": 11.7, "size_of_hydrostatic_d_pC_per_N": 0.0, "largest_longitudinal_g_mV_m_per_N": 18.9, "largest_thickness_coupling_k2_percent": 1.7, "largest_shear_thickness_coupling_k2_percent": 3.5, "largest_clamped_film_e31f_C_per_m2": 1.07, "largest_harvesting_figure_GPa": 3.3, "e_C_per_m2": {"e14": 1.07}, "d_pC_per_N": {"d14": 11.7}, "elastic_constants_GPa": {"C11": 176, "C12": 112, "C44": 91.5}}, "ground_state": {"method": "r²SCAN", "program": "dft", "energy_above_hull_meV_per_atom": 53, "magnetic_order": "none"}, "notes_on_the_results": {"notes": ["The longitudinal e is largest in size along [111], at +1.23 C/m². Of that, +0.15 comes from the electrons with the atoms held, and +1.08 from the atoms' shifts, to which the vibration at 160 cm⁻¹ (56% Rh, 18% Zr and 17% Mg, by kinetic energy) gives +0.79.", "A plate's most nearly longitudinal thickness vibration has a coupling k² of up to 1.7%, with the plate's normal along [111]. Along it, the static permittivity with the cell held is 39.0, and the stiffness against stretching is 255 GPa. A shear thickness vibration's k² is up to 3.5%, with the normal along [110]. Its motion is along (x, y, z) = (0.00, 0.00, 1.00), with an e of 1.07 C/m² in size and a stiffness at zero field of 91.5 GPa. The static permittivity along that normal is 39.0.", "In a film that its substrate holds in the plane, the transverse coefficient e₃₁,f, which is the charge on its faces for a stretch in the plane, is up to 1.07 C/m² in size, with the film's normal along [001]. With that normal, e₃₁,f is −1.07 C/m² for a stretch along (x, y, z) = (0.71, −0.71, 0.00), against +1.07 for one across that. Of the −1.07, −0.13 comes from the electrons with the atoms held, and −0.94 from the atoms' shifts, to which the vibration at 160 cm⁻¹ (56% Rh, 18% Zr and 17% Mg, by kinetic energy) gives −0.68. The harvesting figure e₃₁,f²/ε is up to 3.3 GPa, with the normal along [001], where the film's relative permittivity is 39.0.", "In size, the largest longitudinal d is 6.7 pC/N, along [111]. The largest voltage coefficient g of a plate with electrodes on its faces, which is d over the free crystal's permittivity, both along its normal, is 18.9 mV m/N, along [111]. The largest shear coefficient of any cut is 11.7 pC/N in size, with the field along [001], and the shear in the plane normal to the field. The crystal isn't polar, so an equal pressure on all sides gives no polarisation."]}, "run_times": {"this_property": ["r²SCAN DFPT Γ-point phonons, permittivity and Born charges with their ground state (4 atoms, 7×7×7 k-mesh, further k-points of its own for the field's response): 13 s on 4 vCPUs (Intel Xeon).", "r²SCAN single point with Berry-phase polarisation, 3 runs (4 atoms, 8×8×8 k-mesh): 6 to 12 s each on 4 vCPUs (Intel Xeon), summing to 30 s.", "Together these used 2.9 vCPU-minutes."]}}